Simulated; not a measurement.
{"material": "amorphous As₃₀Sb₂₀Te₅₀", "family": "selector and phase-change alloys", "design": {"base": "Te", "second": "As", "second_percent": 30, "third": "Sb", "third_percent": 20, "fourth": null, "fourth_percent": 0}, "nominal_atomic_percent": {"As": 30.0, "Sb": 20.0, "Te": 50.0}, "method": "One cell of this glass, which learned potentials quenched from the melt and DFT then relaxed. One cell's values scatter about the glass's. The melts were cooled under a load, which was chosen to bring six trial glasses near their measured densities. So fast a quench leaves more disorder than a real glass has, and the composition may really crystallise or unmix. VASP then calculated the cells in r²SCAN+rVV10 at one k-point, without spin. A cell counts as relaxed if no force is over 0.15 eV/Å. A learned potential proposes how the ions follow a strain or a field, and directions in which it slides are pinned. That can leave one cell's modulus a fifth too high. The moduli are Voigt's averages, an upper bound. Neighbours are counted within 0.4 Å of the sum of their covalent radii but not across four-membered rings, and their means are over the atoms. The mean bond length averages each kind of bond's median. The formation energy is from the elements' crystals and molecules, whose runs had their own cutoff and k-meshes, with no correction. The electrons' responses are plain r²SCAN's. The spectrum is of independent electrons on a finer mesh, with the empty bands raised by HSE06's shift. Tauc's line is fitted where α is 100,000 to 400,000 per cm. The index is at 1550 nm, from that spectrum alone. The index leaves out the defects' absorption, below the Tauc gap or under 0.25 eV in r²SCAN. A nearly gapless cell's index can be a fifth from the others'.", "check_against_measurements": {"summary": "Against measurements on chalcogenide films and glasses, this method's mean error, and its root-mean-square error in a change, were: density 3% low and 4% (32 cases, and 1 with no value); Young's modulus 14% low and 20% (32 cases); index 7% high and 11% (18 cases); dielectric constant κ 4% high and 24% (8 cases, and 2 with no value); Tauc gap 22% low and 29% (27 cases). Over amorphous materials of all sorts, they were 1% high and 2% for 50 bond lengths, and 1% high and 13% for 53 coordination numbers. Between like materials the Tauc gap did no better than predicting no change. There were too few cases to judge dielectric constant κ. No formation energy or thermal conductivity was compared.", "properties": {"density": {"bar": "met", "least_change_taken_as_resolved": "10%"}, "Young's modulus": {"bar": "missed, with an error in a change of 20%, against a bar of 13% and 44% for predicting no change", "least_change_taken_as_resolved": "22%"}, "refractive index": {"bar": "missed, with an error in a change of 11%, against a bar of 3.5% and 22% for predicting no change", "least_change_taken_as_resolved": "13%"}, "mean bond length": {"bar": "missed, with an error in a change of 2.7% among films, against a bar of 2% and 22% for predicting no change", "least_change_taken_as_resolved": "4%"}, "mean coordination number": {"bar": "missed, with an error in a change of 13% (15% among films), against a bar of 10% and 69% for predicting no change", "least_change_taken_as_resolved": "17%"}}, "failed": {"Tauc gap, between like materials": "an error in a change of 29%, against a bar of 9% and 24% for predicting no change"}}, "atoms_in_the_cell": {"As": 30, "Sb": 20, "Te": 50}, "density_g_per_cm3": 5.708, "youngs_modulus_gpa": 26.636, "mean_coordination": 2.72, "mean_bond_length_angstrom": 2.781, "formation_energy_ev_per_atom": 0.054, "bulk_modulus_gpa": 18.957, "shear_modulus_gpa": 10.521, "failures": [], "structure_from_the_learned_potential": {"cubic_cell_side_angstrom": 14.686, "positions_angstrom": {"As": [[1.917, 11.795, 8.073], [7.01, 12.454, 13.326], [6.102, 1.238, 12.678], [12.62, 9.243, 11.099], [3.913, 0.443, 13.401], [3.046, 14.499, 9.773], [9.296, 13.264, 13.727], [3.464, 4.415, 9.283], [13.287, 1.346, 5.957], [4.223, 12.954, 11.322], [4.953, 2.635, 10.713], [2.407, 8.992, 0.812], [6.511, 13.894, 11.38], [1.273, 3.496, 9.666], [9.777, 10.83, 13.911], [13.31, 5.871, 5.495], [10.288, 6.045, 7.444], [12.185, 2.97, 7.431], [11.256, 4.491, 5.768], [2.792, 1.658, 11.486], [4.821, 5.464, 1.668], [7.748, 6.944, 6.356], [8.288, 7.026, 1.999], [8.06, 10.542, 12.106], [4.982, 3.729, 14.599], [5.072, 0.942, 8.868], [3.566, 1.811, 0.752], [7.522, 4.035, 8.952], [14.563, 0.459, 7.863], [9.758, 4.918, 9.553]], "Sb": [[0.326, 13.064, 6.267], [12.496, 14.023, 9.129], [11.717, 1.456, 13.629], [10.65, 10.248, 3.2], [4.956, 6.827, 11.972], [8.535, 3.357, 0.486], [10.475, 12.218, 5.42], [0.575, 2.495, 4.479], [8.77, 7.166, 10.755], [12.513, 4.982, 11.399], [3.304, 5.897, 5.818], [3.917, 10.442, 13.862], [0.12, 10.38, 0.508], [6.442, 11.679, 4.315], [0.987, 6.155, 2.169], [5.056, 9.348, 7.217], [3.254, 10.184, 3.057], [7.182, 12.404, 8.489], [9.171, 13.808, 1.673], [2.185, 13.995, 2.412]], "Te": [[8.108, 10.435, 6.598], [8.54, 1.467, 9.106], [7.04, 4.899, 2.973], [5.972, 1.223, 3.758], [0.79, 11.614, 3.315], [14.339, 0.993, 2.034], [3.839, 2.701, 7.339], [0.631, 9.513, 7.687], [10.245, 5.656, 0.809], [0.187, 8.488, 12.899], [1.654, 12.752, 14.199], [7.573, 4.294, 6.309], [5.239, 10.841, 9.979], [11.517, 7.428, 12.695], [13.185, 9.204, 4.341], [7.892, 10.798, 2.074], [7.615, 14.174, 5.1], [3.253, 4.105, 3.336], [10.575, 9.244, 9.131], [0.537, 4.557, 6.91], [11.958, 12.463, 1.572], [9.36, 2.495, 12.567], [13.463, 4.578, 3.17], [1.121, 2.62, 0.113], [13.299, 8.001, 1.824], [14.487, 12.471, 10.549], [4.707, 12.437, 1.942], [12.864, 1.696, 10.901], [7.217, 5.193, 12.42], [2.817, 7.813, 8.252], [10.248, 1.164, 7.008], [11.997, 11.359, 12.526], [12.565, 11.394, 7.17], [9.413, 11.93, 10.187], [6.019, 8.439, 14.026], [0.587, 5.637, 10.994], [9.656, 7.462, 4.203], [3.789, 11.705, 6.179], [6.447, 7.04, 8.95], [3.076, 4.982, 13.311], [2.502, 0.189, 5.21], [12.816, 4.025, 14.087], [12.464, 7.08, 8.476], [12.414, 14.001, 3.898], [2.476, 9.425, 11.609], [1.514, 7.646, 4.501], [6.662, 0.695, 1.067], [0.117, 14.478, 12.511], [10.455, 1.81, 1.878], [5.518, 7.699, 4.846]]}}, "structure_relaxed_by_dft": {"cubic_cell_side_angstrom": 14.764, "positions_angstrom": {"As": [[1.834, 11.839, 8.181], [6.992, 12.558, 13.437], [6.137, 1.232, 12.703], [12.608, 9.238, 11.151], [3.948, 0.401, 13.479], [3.171, 14.582, 9.731], [9.305, 13.404, 13.793], [3.486, 4.462, 9.363], [13.323, 1.367, 5.944], [4.237, 12.99, 11.326], [5.106, 2.639, 10.768], [2.397, 9.12, 0.787], [6.528, 13.923, 11.428], [1.356, 3.518, 9.769], [9.837, 10.983, 14.087], [13.33, 5.963, 5.464], [10.322, 6.105, 7.488], [12.234, 3.005, 7.428], [11.257, 4.556, 5.78], [2.864, 1.608, 11.483], [4.97, 5.442, 1.742], [7.729, 6.831, 6.507], [8.365, 7.082, 2.181], [8.073, 10.622, 12.289], [5.017, 3.748, 14.654], [5.214, 0.969, 8.873], [3.549, 1.813, 0.699], [7.632, 3.97, 9.082], [14.582, 0.438, 7.858], [9.848, 4.949, 9.617]], "Sb": [[0.308, 13.088, 6.291], [12.471, 14.044, 9.095], [11.749, 1.35, 13.496], [10.734, 10.328, 3.124], [4.938, 6.95, 12.147], [8.61, 3.439, 0.437], [10.567, 12.284, 5.414], [0.609, 2.568, 4.611], [8.772, 7.153, 10.821], [12.609, 4.916, 11.517], [3.231, 5.953, 5.888], [3.929, 10.564, 13.921], [0.123, 10.504, 0.371], [6.371, 11.558, 4.249], [1.071, 6.119, 2.175], [5.082, 9.367, 7.323], [3.211, 10.282, 3.064], [7.292, 12.454, 8.569], [9.215, 13.974, 1.666], [2.231, 14.19, 2.441]], "Te": [[8.052, 10.451, 6.664], [8.848, 1.49, 9.329], [7.181, 4.881, 3.086], [6.074, 1.194, 3.851], [0.748, 11.75, 3.214], [14.495, 1.161, 2.033], [3.786, 2.674, 7.446], [0.58, 9.578, 7.617], [10.304, 5.754, 0.922], [0.2, 8.461, 12.977], [1.668, 12.925, 14.226], [7.629, 4.17, 6.431], [5.344, 10.923, 10.05], [11.605, 7.378, 12.787], [13.419, 9.427, 4.227], [8.046, 10.88, 1.972], [7.604, 14.034, 5.083], [3.269, 4.137, 3.318], [10.591, 9.297, 9.253], [0.34, 4.707, 6.999], [12.028, 12.643, 1.507], [9.432, 2.641, 12.561], [13.578, 4.588, 3.198], [1.105, 2.561, 14.713], [13.437, 8.145, 1.785], [14.482, 12.373, 10.504], [4.713, 12.555, 1.974], [12.946, 1.658, 10.829], [7.137, 5.162, 12.461], [2.738, 7.825, 8.291], [10.316, 1.116, 7.037], [12.099, 11.382, 12.621], [12.598, 11.437, 7.238], [9.47, 11.998, 10.361], [6.059, 8.579, 14.183], [0.585, 5.606, 11.165], [9.716, 7.688, 4.363], [3.866, 11.736, 6.254], [6.459, 6.904, 9.044], [3.125, 5.142, 13.495], [2.459, 0.187, 5.25], [12.853, 3.87, 14.16], [12.495, 7.222, 8.424], [12.359, 14.118, 3.923], [2.476, 9.439, 11.695], [1.481, 7.684, 4.479], [6.64, 0.703, 1.166], [0.179, 14.502, 12.333], [10.542, 1.831, 1.766], [5.497, 7.662, 4.964]]}}, "run_times": ["melt and quench on a learned NEP in LAMMPS, and an anneal on PET-MAD-S 1.6, 6 runs (100 atoms): 879 to 1,282 s each on 4 vCPUs (AMD EPYC).", "r²SCAN+rVV10 relaxation in VASP, 6 runs (100 atoms): 863 to 1,622 s each on 16 vCPUs (AMD EPYC, Intel Xeon).", "r²SCAN response to a field in VASP, with no result, 3 runs: 86 to 8,755 s each on 16 vCPUs (AMD EPYC, Intel Xeon).", "r²SCAN+rVV10 elastic constants in VASP, 6 runs (100 atoms): 974 to 2,026 s each on 16 vCPUs (AMD EPYC).", "HSE06 levels in VASP, 4 runs (100 atoms): 194 to 258 s each on 16 vCPUs (AMD EPYC, Intel Xeon).", "r²SCAN optical spectrum in VASP, 4 runs (100 atoms): 403 to 914 s each on 16 vCPUs (AMD EPYC, Intel Xeon).", "r²SCAN response to a field in VASP (100 atoms): 4,752 s on 16 vCPUs (AMD EPYC).", "r²SCAN+rVV10 force constants in VASP (100 atoms): 708 s on 16 vCPUs (Intel Xeon)."]}